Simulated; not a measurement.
{"formula": "La2NiPt3Ga4", "space_group": "P-4m2", "property": "orbital make-up of the electronic states", "method": {"name": "r²SCAN, with Löwdin's projections of the states", "program": "our DFT code", "known_error": "In our tests on 61 crystals, our DFT code and VASP agreed within 0.05 eV on a centre and 1 point on a share nine times in ten, but another choice of orbitals often changes a share by 10 to 60% of itself, and typically moves a centre by 0.1 eV, or by 0.3 for an early metal's d and 0.7 for a metal's p."}, "notes": ["Our DFT code projects the states on free atoms' orbitals, made orthogonal by Löwdin's method, and our own script averages over energy, so counts and shares are approximate.", "A shell's centre is the mean energy of the middle 80% of its filled states, over all its element's atoms, and its marks are the means around their 10% and 90% points. Its count includes its share of the bonds, so a formally empty shell has one too.", "Energies are from the Fermi level, and states are counted down to −12 eV, or −17 for La 5d, Ga 4s and Ga 4p. A shell may have gaps between its marks, so its centre is a mean and needn't be a level. Weight in a distant band can pull a mark far out, and the centre too.", "Densities of states are of both spins, and are converged to about 5%, except beside narrow peaks and in dips. Those at the Fermi level are averaged over about 0.1 eV, so beside a steep edge they take in its tail.", "The rest of the states lies in shells that aren't named, such as most elements' outer s, or in no orbital, as between the atoms. Most metals' empty p shells aren't projected on, so their neighbours' counts and shares take in part of that weight.", "The d shell of La is wide enough to take in part of the neighbours' states, so its weight in the filled states and at the Fermi level can be too high.", "The f shell of La is empty in the free atom, so its count is mixed in from other states, and its weight in the filled states and at the Fermi level depends much on the projection.", "These states are calculated without spin–orbit coupling, which would split Pt 5d."], "structure": {"cell": {"a": 4.349, "c": 10.108}, "sites": [["La", "2g", 0, 0.5, 0.2474], ["Ni", "1a", 0, 0, 0], ["Pt", "1b", 0.5, 0.5, 0], ["Pt", "2g", 0, 0.5, 0.6332], ["Ga", "1c", 0.5, 0.5, 0.5], ["Ga", "1d", 0, 0, 0.5], ["Ga", "2g", 0, 0.5, 0.8812]], "relaxed_in": "r²SCAN", "starting_structure": "a calculated one from the Alexandria database"}, "values": {"filled_shells": {"La 5d": {"electrons_per_atom": 2.0, "centre_eV": -2.76, "lower_mark_eV": -7.1, "upper_mark_eV": -0.2}, "La 4f": {"electrons_per_atom": 0.2, "centre_eV": -1.97, "lower_mark_eV": -4.9, "upper_mark_eV": -0.2}, "Ni 3d": {"electrons_per_atom": 8.9, "centre_eV": -1.66, "lower_mark_eV": -2.5, "upper_mark_eV": -0.8}, "Pt 5d": {"electrons_per_atom": 8.9, "centre_eV": -3.66, "lower_mark_eV": -5.1, "upper_mark_eV": -2.1}, "Ga 4s": {"electrons_per_atom": 1.2, "centre_eV": -6.76, "lower_mark_eV": -8.8, "upper_mark_eV": -1.7}, "Ga 4p": {"electrons_per_atom": 2.1, "centre_eV": -3.11, "lower_mark_eV": -6.4, "upper_mark_eV": -0.4}}, "states_at_the_fermi_level_per_eV_per_atom": 0.69, "mean_states_per_eV_per_atom_in_ranges_from_the_fermi_level": {"−1.5 to 0 eV": 0.61, "−0.3 to 0 eV": 0.77, "0 to 0.3 eV": 0.63, "0 to 1.5 eV": 0.49}, "shares_at_the_fermi_level_percent": {"Ga 4p": 35, "La 5d": 25, "Pt 5d": 14, "Ni 3d": 12, "Ga 4s": 4, "La 4f": 3, "the rest": 7}, "states_at_the_fermi_level_per_eV_per_atom_of_its_element": {"La 5d": 0.85, "La 4f": 0.1, "Ni 3d": 0.84, "Pt 5d": 0.31, "Ga 4s": 0.061, "Ga 4p": 0.6}}, "ground_state": {"method": "r²SCAN", "program": "our DFT code", "energy_above_hull_meV_per_atom": 12, "magnetic_order": "none"}, "notes_on_the_results": {"notes": ["Within 1.5 eV of the Fermi level the density of states, per eV and atom and averaged over about 0.1 eV, is highest (1.16) at the lower end of that range. Within 1.5 eV of the Fermi level it is lowest (0.35) at +1.00 eV."]}, "run_times": {"this_property": ["Our DFT code, r²SCAN single point with density of states (10 atoms, 256 k-points, 1,575-point k-mesh for the density of states): 33 s on 16 vCPUs (AMD EPYC)."]}}